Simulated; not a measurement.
{"formula": "Mg2ZnO3", "space_group": "Cmc2_1", "property": "large polarons", "method": {"name": "r²SCAN, by Fröhlich's model and Feynman's solution of it, from the band masses, the Born charges and the vibrations at Γ", "program": "dft", "known_error": "In our tests on six simple semiconductors and halides, the electrons' coupling lay within 20% of the value that follows from measurements in five (listed by Devreese, arXiv:cond-mat/0004497) and was half of it in CuCl (whose measured phonon we took from memory), and holes, edges of d or f bands and compounds of Pb, Bi or Po weren't tested."}, "notes": ["Masses are in electron masses, at the polar phonons' energy from each band edge, and α is the Fröhlich coupling. The model leaves out short-range forces, which can trap a carrier whatever its α.", "The remaining notes are on the crystal's structure and ground state.", "The gap in r²SCAN is typically 20 to 30% too narrow, by our tests."], "caution": "The crystal's structure or ground state is in some doubt; see the notes after the results.", "values": {"electron_frohlich_coupling": 1.24, "electron_polaron_binding_meV": 101, "electron_polaron_mass_m_e": 0.44, "hole_frohlich_coupling": 4.09, "hole_polaron_binding_meV": 349, "hole_polaron_mass_m_e": null, "mean_longitudinal_polar_phonon_meV": 80}, "structure": {"cell": {"a": 9.781, "b": 5.645, "c": 5.131}, "sites": [["Mg", "8b", 0.1663, 0.168, 0], ["Zn", "4a", 0, 0.3324, 0.4979], ["O", "4a", 0, 0.3329, 0.8865], ["O", "8b", 0.1677, 0.1648, 0.3856]], "relaxed_in": "r²SCAN", "starting_structure": "a calculated one from the Alexandria database"}, "ground_state": {"method": "r²SCAN", "program": "dft", "energy_above_hull_meV_per_atom": 72, "magnetic_order": "none"}, "notes_on_the_results": {"notes": ["ε∞ is 3.17 and ε₀ is 6.54, and 1/ε∞ − 1/ε₀, as a mean over directions, is 0.162. The longitudinal polar modes that screen most lie at about 84 meV.", "Electrons, at Γ: the conductivity mass is 0.35, and α uses ⟨√m⟩² = 0.34. Summed over the polar modes, α is 1.24, and with a mean phonon of 80 meV the length √(ħ/2mω) is 11.8 Å. The polaron is bound by 101 meV, and its mass is 0.44.", "Holes, at Γ: the conductivity mass is 4.5, and α uses ⟨√m⟩² = 3.8. Summed over the polar modes, α is 4.09, and with a mean phonon of 80 meV the length √(ħ/2mω) is 3.5 Å. The polaron is bound by 349 meV, and its mass is 14. With the band's anisotropy, the coupling adds to the polaron's mass, to first order, as α = 4.79 would in a round band. By direction and band, the masses run from about 0.55 to 6.1 or more, so one mass stands for them only roughly. So heavy a carrier, with so short a length, may really be a small polaron, which this model doesn't describe. Many carriers would lie further from the edge than the band was followed, so the conductivity mass and the polaron's mass are rough. The band is no ellipsoid, and by a rough estimate its warping could change the polaron's mass by over a fifth. So the polaron's mass counts as no value.", "Each band within 0.12 eV of an edge is calculated out to 0.4 Å⁻¹ from it, and interpolated smoothly between the calculated directions. The conductivity mass is from the carriers' mean squared speed in those bands, by Boltzmann's weights. Their kT is set to two fifths of the phonons' energy, so that a parabolic band's current would be carried at that energy.", "For the coupling and the range of masses, a band is taken as a parabola in each direction, which understates α and the polaron's mass where it flattens further out. Where it doesn't reach the phonons' energy, the parabola is fitted where it comes nearest to that, and is rough. In the coupling, a split-off band counts by its Boltzmann factor at 300 K, or is left out if it's over 0.04 eV away and flat in some direction. A polaron's mass is the conductivity mass times the factor that Feynman's whole solution gives for the ellipsoid that best fits its band.", "The remaining notes are on the crystal's structure and ground state.", "Another structure of this formula, one from the Materials Project in space group P-3m1, lies 38 meV per atom below the crystal."]}, "run_times": {"this_property": ["r²SCAN DFPT Γ-point phonons, permittivity and Born charges with their ground state (12 atoms, 72 k-points, further k-points of its own for the field's response): 24 s on 16 vCPUs (AMD EPYC).", "r²SCAN single point with band energies (12 atoms, 72 k-points, bands at 56 k-points): 16 s on 4 vCPUs (AMD EPYC).", "Together these used 7.5 vCPU-minutes."]}}